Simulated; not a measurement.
{"material": "amorphous Lu₀.₇Zr₀.₃O₁.₆₅ on monolayer MoSe₂", "family": "amorphous insulators on monolayer channels", "design": {"channel": "MoSe2", "host": "Lu", "guest": "Zr", "share": 0.3, "nitrogen": 0}, "what": "one periodic stack of amorphous Lu₀.₇Zr₀.₃O₁.₆₅ and monolayer MoSe₂, with two interfaces", "formula": "Lu30Mo12Zr13H8O75Se24", "method": "A stack is periodic, with one perfect trigonal prismatic sheet of 12 formula units between the two faces of a film of the insulator. The film was melted and quenched alone by the learned potential PET-MAD, with every mass set to 25 u, and four hydrogens on each face, which extra anions balance (two H₂O in an oxide). Restraints kept it within 21 Å, the anions apart, and each hydrogen on an anion near its face. That potential, with D3's dispersion, laid the sheet on the film and set the stack's height. Then r²SCAN+rVV10 relaxed its atoms for up to about eight steps at Γ, and r²SCAN at one other k-point lined up the sheet and the film's middle by the potentials at their atoms. The insulator's edges are medians over 6 cells of the glass alone, which PET-MAD quenched and r²SCAN relaxed. They are from PBE0 with 1/ε∞ of exact exchange, in one snapshot of PET-MAD's zero-point and 300 K vibrations. The sheet is cut from the 2H crystal, as r²SCAN+rVV10 relaxes that. Its edges are the free sheet's in HSE06, each moved as spin–orbit coupling moves r²SCAN's. The code is our DFT code, but for the crystal, the spin–orbit shifts and the glass's ε∞, which are VASP's.", "check_against_measurements": {"summary": "This method failed its check, against 20 barriers for holes by photoemission on MoS₂ and WS₂ of one or more layers. A change of insulator was 1.31 eV off (root mean square), where 0.5 was allowed and predicting no change gives 1.28. The values were 1.0 eV off, and the worst, one each of TiO₂ and ZnO, 2.5 eV. Three changes of channel on silica were 0.95 eV off, against 0.57. Six conduction edges by internal photoemission were from 0.4 eV too low to 1.4 eV too high. These figures are from before hydrogen was tethered to the anions in the melt. The channel's gap, which the barrier for electrons subtracts, is unchecked, as are the density, the permittivity and the bonds.", "properties": {}}, "caveats": ["The barriers rest on the dipoles of the film's faces, which the potential and the assumed amount of hydrogen set, and the standard errors leave that out. The potential feels no long-range field, and nothing keeps a film unpolarised. So a stack's barriers are for the film's middle, between faces whose own can differ by 2 eV. An insulator that is grown on a sheet may meet it quite differently, and its screening of the sheet's gap isn't included.", "A stack has a gap if r²SCAN gives it over 0.3 eV at its one k-point. The others are averaged in, and the mean is unsound if they are the majority.", "By our own rule, a cell is partly crystallised if its cations' strongest Bragg peak is over half a perfect crystal's. Glassy ones have 0.15 to 0.4 of it, and some lie between.", "The hybrid's gaps of these glasses can miss those of real films by about 2 eV either way. Silica's is 9.9 eV against a measured 8.9 (Afanas'ev and Stesmans, 2000).", "The quick quench leaves defects in some films, such as molecules of water, or silicon with under four anions."], "this_stack": {"electron_barrier_ev": 2.555, "hole_barrier_ev": 1.471, "r2scan_gap_at_one_k_point_ev": 1.915}, "mean_of_all_stacks": {"electron_barrier_ev": 2.535, "hole_barrier_ev": 1.491, "percent_with_a_gap": 100.0}, "partly_crystallised": false, "strongest_bragg_peak_of_the_cations": 0.433, "closest_pair_across_without_hydrogen": {"atoms": "Se–O", "angstrom": 2.97}, "hydrogens_on_no_anion": 0, "quench_ps": 14.7, "structure_from_learned_potential": {"lattice_angstrom": [[11.46, 0.0, 0.0], [-5.73, 9.924, 0.0], [0.0, 0.0, 22.465]], "sites_fractional": [["Mo", 0.1502, 0.6709, 0.0687], ["Se", 0.8193, 0.3426, 0.998], ["Se", 0.8171, 0.3396, 0.1441], ["Mo", 0.3153, 0.0045, 0.0684], ["Se", 0.9834, 0.6723, 0.996], ["Se", 0.9873, 0.6753, 0.1423], ["Mo", 0.1508, 0.1724, 0.0704], ["Se", 0.8183, 0.8396, 0.996], ["Se", 0.8184, 0.8405, 0.1434], ["Mo", 0.3187, 0.5075, 0.0707], ["Se", 0.9862, 0.1754, 0.9972], ["Se", 0.9838, 0.1722, 0.1444], ["Mo", 0.4837, 0.8388, 0.0692], ["Se", 0.1517, 0.5042, 0.9963], ["Se", 0.1516, 0.5073, 0.1442], ["Mo", 0.4832, 0.3393, 0.0693], ["Se", 0.1504, 0.0074, 0.995], ["Se", 0.1509, 0.0055, 0.1437], ["Mo", 0.6506, 0.6747, 0.0697], ["Se", 0.3169, 0.34, 0.9968], ["Se", 0.3174, 0.339, 0.144], ["Mo", 0.8184, 0.0065, 0.0698], ["Se", 0.4838, 0.6727, 0.9957], ["Se", 0.4854, 0.6756, 0.1443], ["Mo", 0.6519, 0.1737, 0.0696], ["Se", 0.3168, 0.8379, 0.9948], ["Se", 0.3147, 0.8375, 0.1411], ["Mo", 0.8176, 0.5077, 0.0706], ["Se", 0.4845, 0.1731, 0.9954], ["Se", 0.4828, 0.1702, 0.1411], ["Mo", 0.9851, 0.8405, 0.0694], ["Se", 0.65, 0.5067, 0.9964], ["Se", 0.6472, 0.5069, 0.1425], ["Mo", 0.9852, 0.3405, 0.0711], ["Se", 0.6504, 0.0072, 0.9962], ["Se", 0.6511, 0.0062, 0.1427], ["Lu", 0.5821, 0.1395, 0.5756], ["Lu", 0.935, 0.9816, 0.6988], ["Zr", 0.9606, 0.8365, 0.5793], ["O", 0.1124, 0.046, 0.3381], ["Lu", 0.2662, 0.0261, 0.6505], ["O", 0.2689, 0.9692, 0.7539], ["O", 0.6711, 0.712, 0.8396], ["Zr", 0.0388, 0.0594, 0.4231], ["Lu", 0.387, 0.7193, 0.4692], ["O", 0.0665, 0.2449, 0.3884], ["O", 0.378, 0.6787, 0.5674], ["O", 0.8156, 0.9693, 0.3986], ["O", 0.0547, 0.0056, 0.7781], ["O", 0.8504, 0.7826, 0.7465], ["O", 0.8325, 0.2156, 0.438], ["O", 0.5486, 0.3904, 0.6502], ["O", 0.3247, 0.5221, 0.4346], ["Lu", 0.7195, 0.3421, 0.4372], ["Lu", 0.6957, 0.5514, 0.3244], ["O", 0.8169, 0.6101, 0.5973], ["Zr", 0.2582, 0.2023, 0.5361], ["O", 0.42, 0.9117, 0.523], ["O", 0.1687, 0.5927, 0.5036], ["O", 0.0712, 0.7765, 0.5314], ["O", 0.5116, 0.8646, 0.392], ["Lu", 0.9055, 0.4394, 0.8045], ["O", 0.5415, 0.9265, 0.8017], ["O", 0.4413, 0.9493, 0.2633], ["O", 0.0932, 0.2, 0.4967], ["O", 0.6046, 0.652, 0.3806], ["Zr", 0.3662, 0.4036, 0.6845], ["Zr", 0.3678, 0.0142, 0.4618], ["O", 0.57, 0.1338, 0.4651], ["Lu", 0.7176, 0.6348, 0.6801], ["Lu", 0.3201, 0.8253, 0.3369], ["O", 0.4347, 0.3684, 0.5037], ["Lu", 0.6673, 0.009, 0.4594], ["O", 0.408, 0.0518, 0.3667], ["O", 0.209, 0.2241, 0.8689], ["O", 0.8689, 0.597, 0.3728], ["O", 0.3958, 0.5452, 0.8561], ["Lu", 0.8844, 0.2055, 0.3412], ["O", 0.0839, 0.5237, 0.389], ["O", 0.2563, 0.3478, 0.7627], ["Lu", 0.9888, 0.8283, 0.3242], ["O", 0.6697, 0.3445, 0.5393], ["O", 0.968, 0.1495, 0.6489], ["O", 0.4845, 0.0946, 0.6699], ["O", 0.4932, 0.2946, 0.7836], ["O", 0.2483, 0.111, 0.4462], ["Lu", 0.5822, 0.1392, 0.3063], ["O", 0.769, 0.3108, 0.3408], ["Lu", 0.2663, 0.1643, 0.7884], ["O", 0.1158, 0.0401, 0.5861], ["Lu", 0.8661, 0.8727, 0.8342], ["Lu", 0.6198, 0.5071, 0.814], ["Zr", 0.4769, 0.4768, 0.425], ["Zr", 0.0695, 0.8298, 0.758], ["O", 0.8195, 0.0179, 0.8755], ["O", 0.6696, 0.5772, 0.4826], ["Lu", 0.235, 0.7574, 0.5704], ["O", 0.0461, 0.6455, 0.7634], ["O", 0.0315, 0.3737, 0.2893], ["O", 0.5586, 0.8875, 0.6715], ["Zr", 0.6025, 0.4785, 0.5597], ["O", 0.531, 0.5669, 0.7366], ["Zr", 0.1586, 0.5956, 0.7054], ["O", 0.711, 0.0487, 0.5557], ["O", 0.3443, 0.6534, 0.302], ["Lu", 0.7643, 0.7752, 0.4496], ["O", 0.7365, 0.4867, 0.7413], ["O", 0.2645, 0.5074, 0.6722], ["O", 0.8058, 0.848, 0.6276], ["Lu", 0.6596, 0.851, 0.3303], ["Lu", 0.2054, 0.4787, 0.5814], ["O", 0.8137, 0.5276, 0.2561], ["Lu", 0.2098, 0.4466, 0.3459], ["O", 0.5724, 0.379, 0.3881], ["O", 0.2584, 0.8193, 0.4298], ["Lu", 0.9255, 0.1147, 0.5606], ["O", 0.5696, 0.609, 0.609], ["Zr", 0.6016, 0.2928, 0.7121], ["O", 0.9996, 0.41, 0.7248], ["O", 0.7873, 0.7677, 0.2992], ["O", 0.8272, 0.0546, 0.7547], ["Lu", 0.4972, 0.7008, 0.7973], ["O", 0.3542, 0.3791, 0.3509], ["O", 0.3308, 0.7118, 0.7538], ["Lu", 0.9671, 0.5159, 0.3102], ["Lu", 0.8831, 0.4551, 0.5778], ["O", 0.0888, 0.5746, 0.6201], ["O", 0.797, 0.2536, 0.87], ["Lu", 0.3261, 0.1849, 0.3474], ["O", 0.7105, 0.048, 0.3001], ["O", 0.9878, 0.3323, 0.5582], ["O", 0.9056, 0.9288, 0.5123], ["O", 0.0067, 0.8039, 0.8513], ["O", 0.4772, 0.2457, 0.2755], ["O", 0.2935, 0.1988, 0.6913], ["O", 0.7228, 0.2283, 0.7604], ["O", 0.267, 0.8193, 0.6617], ["O", 0.9042, 0.4749, 0.482], ["O", 0.7936, 0.5142, 0.8607], ["O", 0.0615, 0.4244, 0.8481], ["Lu", 0.0319, 0.3778, 0.4636], ["O", 0.2842, 0.3445, 0.5963], ["Lu", 0.042, 0.6675, 0.4431], ["O", 0.0486, 0.8667, 0.6675], ["Zr", 0.2144, 0.3893, 0.8444], ["O", 0.366, 0.1013, 0.555], ["Lu", 0.5909, 0.8047, 0.5914], ["Lu", 0.8608, 0.227, 0.6911], ["O", 0.7451, 0.2874, 0.6395], ["O", 0.1132, 0.7415, 0.3096], ["O", 0.9794, 0.8489, 0.417], ["O", 0.6083, 0.8033, 0.4925], ["Zr", 0.4309, 0.906, 0.7199], ["Zr", 0.7222, 0.0833, 0.8158], ["H", 0.3373, 0.6455, 0.2592], ["H", 0.4585, 0.2543, 0.2345], ["H", 0.815, 0.546, 0.2144], ["H", 0.4678, 0.9188, 0.2288], ["H", 0.7849, 0.4884, 0.9019], ["H", 0.8311, 0.042, 0.917], ["H", 0.9672, 0.7121, 0.8656], ["H", 0.8765, 0.2746, 0.8927]]}, "structure_after_r2scan": {"lattice_angstrom": [[11.46, 0.0, 0.0], [-5.73, 9.924, 0.0], [0.0, 0.0, 22.465]], "sites_fractional": [["Mo", 0.1415, 0.7, 0.0652], ["Se", 0.81, 0.3708, 0.9929], ["Se", 0.8066, 0.3648, 0.1395], ["Mo", 0.3057, 0.033, 0.0633], ["Se", 0.9737, 0.7, 0.9927], ["Se", 0.9768, 0.7032, 0.1395], ["Mo", 0.1423, 0.201, 0.0657], ["Se", 0.8081, 0.8648, 0.9922], ["Se", 0.8082, 0.8688, 0.1397], ["Mo", 0.3081, 0.5353, 0.0665], ["Se", 0.9775, 0.2037, 0.9923], ["Se", 0.9746, 0.2003, 0.1397], ["Mo", 0.4743, 0.8681, 0.065], ["Se", 0.1425, 0.5343, 0.9914], ["Se", 0.1412, 0.5351, 0.1407], ["Mo", 0.4739, 0.3684, 0.0647], ["Se", 0.1393, 0.0346, 0.9901], ["Se", 0.1432, 0.0351, 0.1396], ["Mo", 0.6405, 0.7008, 0.0661], ["Se", 0.3073, 0.3696, 0.9918], ["Se", 0.3083, 0.3674, 0.14], ["Mo", 0.8083, 0.0343, 0.0648], ["Se", 0.4743, 0.7005, 0.9915], ["Se", 0.475, 0.7032, 0.1403], ["Mo", 0.6419, 0.2006, 0.0639], ["Se", 0.3068, 0.8656, 0.99], ["Se", 0.3061, 0.8679, 0.1378], ["Mo", 0.8068, 0.5344, 0.067], ["Se", 0.4746, 0.2018, 0.9896], ["Se", 0.4735, 0.199, 0.1357], ["Mo", 0.9758, 0.8689, 0.066], ["Se", 0.6412, 0.5352, 0.9916], ["Se", 0.638, 0.5334, 0.14], ["Mo", 0.9759, 0.3689, 0.0662], ["Se", 0.6407, 0.0332, 0.9904], ["Se", 0.6424, 0.0355, 0.1384], ["Lu", 0.5839, 0.1282, 0.5771], ["Lu", 0.9323, 0.9709, 0.7022], ["Zr", 0.9638, 0.8286, 0.582], ["O", 0.1164, 0.0378, 0.3395], ["Lu", 0.2674, 0.0193, 0.6519], ["O", 0.2715, 0.962, 0.7568], ["O", 0.6665, 0.6989, 0.8447], ["Zr", 0.0424, 0.0519, 0.4235], ["Lu", 0.39, 0.7096, 0.4693], ["O", 0.0714, 0.2376, 0.3886], ["O", 0.3818, 0.6709, 0.5681], ["O", 0.8204, 0.9609, 0.4002], ["O", 0.0564, 0.9976, 0.7811], ["O", 0.8477, 0.7695, 0.7505], ["O", 0.835, 0.2085, 0.438], ["O", 0.5539, 0.3843, 0.6522], ["O", 0.3264, 0.5114, 0.435], ["Lu", 0.7229, 0.3344, 0.4389], ["Lu", 0.6982, 0.5396, 0.3262], ["O", 0.8192, 0.6008, 0.5988], ["Zr", 0.2609, 0.1931, 0.5369], ["O", 0.4247, 0.9041, 0.5232], ["O", 0.1722, 0.5854, 0.5044], ["O", 0.0737, 0.7685, 0.5336], ["O", 0.5148, 0.8556, 0.3919], ["Lu", 0.9031, 0.4312, 0.8027], ["O", 0.5443, 0.9185, 0.8024], ["O", 0.4432, 0.9418, 0.263], ["O", 0.0953, 0.1894, 0.4973], ["O", 0.6102, 0.6437, 0.3821], ["Zr", 0.3709, 0.3976, 0.6859], ["Zr", 0.3704, 0.0055, 0.4629], ["O", 0.5723, 0.1254, 0.4643], ["Lu", 0.7201, 0.6261, 0.6807], ["Lu", 0.3218, 0.8166, 0.3374], ["O", 0.4363, 0.3608, 0.5049], ["Lu", 0.6701, 0.0012, 0.4598], ["O", 0.4072, 0.04, 0.3676], ["O", 0.2184, 0.2222, 0.8716], ["O", 0.871, 0.5876, 0.3749], ["O", 0.371, 0.547, 0.8612], ["Lu", 0.888, 0.1975, 0.3419], ["O", 0.0861, 0.515, 0.3896], ["O", 0.2596, 0.3417, 0.7643], ["Lu", 0.9925, 0.8195, 0.3263], ["O", 0.6705, 0.3337, 0.5406], ["O", 0.9694, 0.1375, 0.6504], ["O", 0.4867, 0.0879, 0.6713], ["O", 0.5004, 0.2894, 0.7858], ["O", 0.2531, 0.1046, 0.4469], ["Lu", 0.5844, 0.1277, 0.3104], ["O", 0.7727, 0.3042, 0.3408], ["Lu", 0.2715, 0.1579, 0.7907], ["O", 0.12, 0.0316, 0.5878], ["Lu", 0.863, 0.8604, 0.8372], ["Lu", 0.6315, 0.5013, 0.8129], ["Zr", 0.4797, 0.4677, 0.4259], ["Zr", 0.0722, 0.8225, 0.7608], ["O", 0.8254, 0.0146, 0.8759], ["O", 0.6716, 0.5661, 0.4836], ["Lu", 0.2387, 0.7505, 0.5713], ["O", 0.0501, 0.6375, 0.7658], ["O", 0.0349, 0.3661, 0.2892], ["O", 0.5602, 0.8845, 0.6694], ["Zr", 0.604, 0.468, 0.5608], ["O", 0.5338, 0.5586, 0.7398], ["Zr", 0.1619, 0.5893, 0.7058], ["O", 0.7142, 0.0401, 0.5556], ["O", 0.347, 0.6453, 0.3024], ["Lu", 0.7682, 0.7648, 0.4524], ["O", 0.7444, 0.4777, 0.7417], ["O", 0.2677, 0.4997, 0.6735], ["O", 0.8055, 0.8341, 0.6312], ["Lu", 0.6655, 0.8419, 0.3326], ["Lu", 0.2106, 0.4705, 0.5828], ["O", 0.8135, 0.518, 0.2547], ["Lu", 0.2136, 0.4382, 0.3462], ["O", 0.5714, 0.3654, 0.3894], ["O", 0.261, 0.8102, 0.4303], ["Lu", 0.9282, 0.1068, 0.562], ["O", 0.5686, 0.5974, 0.6108], ["Zr", 0.6033, 0.2824, 0.7122], ["O", 0.0054, 0.4023, 0.7265], ["O", 0.7918, 0.7572, 0.2992], ["O", 0.8267, 0.0474, 0.7558], ["Lu", 0.4934, 0.6903, 0.8015], ["O", 0.36, 0.373, 0.3501], ["O", 0.3348, 0.7047, 0.7534], ["Lu", 0.9688, 0.5062, 0.3112], ["Lu", 0.8859, 0.4467, 0.5794], ["O", 0.0913, 0.5666, 0.621], ["O", 0.7859, 0.2402, 0.8758], ["Lu", 0.3305, 0.1777, 0.3482], ["O", 0.7142, 0.0382, 0.3008], ["O", 0.9919, 0.3244, 0.5596], ["O", 0.9059, 0.9168, 0.5161], ["O", 0.004, 0.7923, 0.8538], ["O", 0.4826, 0.2332, 0.2761], ["O", 0.3017, 0.1935, 0.6942], ["O", 0.7288, 0.2243, 0.7616], ["O", 0.2682, 0.8125, 0.6629], ["O", 0.907, 0.4669, 0.4841], ["O", 0.8049, 0.5145, 0.8624], ["O", 0.041, 0.3934, 0.8522], ["Lu", 0.0361, 0.3704, 0.4645], ["O", 0.2876, 0.3345, 0.5979], ["Lu", 0.0449, 0.6594, 0.4454], ["O", 0.0501, 0.8596, 0.6709], ["Zr", 0.2062, 0.3776, 0.8442], ["O", 0.3688, 0.0919, 0.5562], ["Lu", 0.5943, 0.7952, 0.5918], ["Lu", 0.8651, 0.2194, 0.6922], ["O", 0.7469, 0.2784, 0.641], ["O", 0.1148, 0.7314, 0.3091], ["O", 0.9825, 0.8404, 0.419], ["O", 0.6112, 0.7942, 0.4931], ["Zr", 0.4334, 0.8986, 0.7204], ["Zr", 0.7229, 0.0779, 0.8179], ["H", 0.3366, 0.6376, 0.2597], ["H", 0.4661, 0.2365, 0.2342], ["H", 0.8353, 0.577, 0.221], ["H", 0.4758, 0.9076, 0.2321], ["H", 0.7936, 0.4791, 0.9023], ["H", 0.8737, 0.0741, 0.9086], ["H", 0.9593, 0.6979, 0.8654], ["H", 0.8808, 0.2785, 0.8873]]}, "definitions": "The barrier for holes is the channel's valence edge less the insulator's, and that for electrons is the insulator's conduction edge less the channel's. By our own rule, the glass's valence edge passes over one filled level for every 20 anions, which in oxides usually puts it 0.2 to 0.7 eV under the highest, and with nitrogen can put it further. Its conduction edge passes over up to as many empty levels that are spread over fewer than ten atoms.", "run_times": ["r²SCAN and HSE06 on the channel in our DFT code, 2 runs (3 to 12 atoms): 10 to 58 s each on 16 vCPUs (AMD EPYC).", "melt, quench and vibrations of the glass with PET-MAD, 6 runs (98 atoms): 1,719 to 1,880 s each on 4 vCPUs (AMD EPYC).", "r²SCAN relaxation of the glass in our DFT code, 6 runs (98 atoms): 248 to 1,108 s each on 16 vCPUs (AMD EPYC, Intel Xeon).", "levels of the glass in our DFT code, once with HSE06 and twice with dielectric-dependent PBE0, 6 runs (98 atoms): 368 to 1,515 s each on 16 vCPUs (AMD EPYC, Intel Xeon).", "melt and quench of the film with PET-MAD, 16 runs (126 atoms): 690 to 2,438 s each on 4 vCPUs (AMD EPYC, Intel Xeon).", "relaxation of the sheet on the film with PET-MAD and D3, 16 runs (162 atoms): 338 to 727 s each on 4 vCPUs (AMD EPYC).", "r²SCAN+rVV10 relaxation of the stack in our DFT code, 16 runs (162 atoms): 112 to 568 s each on 16 vCPUs (AMD EPYC, Intel Xeon)."]}